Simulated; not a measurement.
{"formula": "LuRu3O9", "space_group": "P2_1/m", "property": "Mössbauer parameters", "of": {"nucleus": "99Ru"}, "method": {"name": "r²SCAN", "program": "dft", "known_error": "In our tests its isomer shifts missed 11 measured ones by 0.06 mm/s on average, of a range of 1.9."}, "notes": ["The parameters are for atoms at rest. Velocities are for the γ ray of 89.4 keV. The coupling is eQVzz, for the excited level's tabulated quadrupole moment Q of +231 mb (Stone, IAEA, INDC(NDS)-0833, 2021). A site's number counts its element's sites in the structure's order.", "The hyperfine field rests on the calculated magnetic order, leaves out its orbital and dipolar parts, which can be as large, and isn't given as a value. In our tests on two oxides, with parallel spins, it was 0.9 and 2.9 times the measured one.", "The isomer shift is against Ru metal, from the density at the nucleus by a straight line that is fitted to the measured shifts of 11 sites. Four of those are complex ions, which we calculated in salts of our own choice. We haven't compared this nucleus's calculated couplings with measured ones.", "Spin–orbit coupling is left out, which can move the gradients at and beside Lu. In our tests it moved some heavy elements' by next to nothing, and Bi's in Bi₂Se₃ by over half.", "The gradients are those of the magnetic state, whose order, uneven filling of the orbitals or slight distortion can give a site a gradient or an asymmetry that the structure's symmetry forbids.", "The gradient at Ru depends on how its open d shell is filled, which spin–orbit coupling, left out here, can change. In our tests on four salts of Fe with nearly degenerate d orbitals, the splittings were mostly 1.6 to 3 times too large.", "Where the asymmetry is near 1, the signs and Vzz's axis say little.", "The remaining notes are on the crystal's structure and ground state.", "r²SCAN can choose the wrong magnetic order, or give one to a crystal that really has none."], "caution": "The crystal's structure or ground state is in some doubt; see the notes after the results.", "values": {"sites": {"Ru1": {"isomer_shift_mm_per_s": 0.05, "quadrupole_coupling_mm_per_s": -0.51, "Vzz_1e21_V_per_m2": -6.62, "asymmetry": 0.95, "Vzz_axis": "at 66° to its shortest bond (to O)", "contact_hyperfine_field_T": null}, "Ru2": {"isomer_shift_mm_per_s": 0.02, "quadrupole_coupling_mm_per_s": -0.23, "Vzz_1e21_V_per_m2": -3.0, "asymmetry": 0.9, "Vzz_axis": "at 33° to its shortest bond (to O)", "contact_hyperfine_field_T": null}}, "mean_isomer_shift_mm_per_s": 0.03}, "structure": {"cell": {"a": 5.101, "b": 7.23, "c": 7.981, "beta": 94.18}, "sites": [["Lu", "2e", 0.0343, 0.25, 0.4319], ["Ru", "2a", 0, 0, 0], ["Ru", "4f", 0.4633, 0.0045, 0.6939], ["O", "2e", 0.11, 0.25, 0.9848], ["O", "2e", 0.3237, 0.25, 0.6601], ["O", "2e", 0.4065, 0.25, 0.305], ["O", "4f", 0.1467, 0.5676, 0.7864], ["O", "4f", 0.2552, 0.5437, 0.4694], ["O", "4f", 0.3222, 0.5603, 0.1203]], "relaxed_in": "r²SCAN", "starting_structure": "a guess, made by putting other elements into another crystal's structure, and relaxing or resizing it with learned potentials"}, "ground_state": {"method": "r²SCAN", "program": "dft", "energy_above_hull_meV_per_atom": 0, "magnetic_order": "antiferromagnetic"}, "notes_on_the_results": {"notes": ["At Ru1 the calculation gives a contact hyperfine field of size 39.1 T.", "At Ru2 the calculation gives a contact hyperfine field of size 45.5 T.", "By Löwdin's projections, Ru1's d orbitals hold 6.00 electrons, and dxy + dx²−y² − (dxz + dyz)/2 − dz² is −0.06, with z along the axis of Vzz; Ru2's d orbitals hold 6.01 electrons, and dxy + dx²−y² − (dxz + dyz)/2 − dz² is +0.01, with z along the axis of Vzz. These counts move charge from anions to cations, so they compare only between sites with like neighbours, and to about 0.03 electron. A positive imbalance makes Vzz more positive, but uneven p orbitals, which aren't counted, often outweigh it.", "The remaining notes are on the crystal's structure and ground state.", "Without a U, the gap in r²SCAN of a compound with moments on an open d shell can be several times too narrow.", "The ground state leaves out spin–orbit coupling, which is strong on Ru, and can change or remove the moments, and with them the order and any gap."]}, "run_times": {"this_property": ["r²SCAN single point with electric field gradients (52 atoms, 72 k-points, spin-polarised): 56 s on 16 vCPUs (AMD EPYC).", "r²SCAN single point (52 atoms, 72 k-points, spin-polarised): 95 s on 16 vCPUs (AMD EPYC).", "Together these used 40 vCPU-minutes."]}}